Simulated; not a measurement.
{"formula": "Mn2Ga9", "space_group": "P2_1/c", "property": "relaxed structure and formation energy", "method": {"name": "r²SCAN", "program": "dft", "known_error": "On magnetic metals in our tests, it missed measured formation enthalpies by 0.08 eV per atom and volumes by 2% on average. Its competing phases and elements may have used any of our builds. Put on one zero, their energies agreed within 0.13 meV per atom in nine of ten, but about one magnetic run in fifty ended in another state."}, "notes": ["The hull is built from a list of measured and predicted phases of these elements, in the same method. Most of those were relaxed by a learned potential and then loosely by DFT, which in a few left the potential's cell as it was.", "In our tests the cohesive energies of 22 transition metals missed by 0.4 eV per atom on average, and a compound carries its elements' errors in proportion.", "The states at the Fermi level are averaged over about 0.1 eV.", "A label such as Ga1 counts that element's sites, in the structure's order.", "The formation energy is relative to antiferromagnetic δ-Mn (lower in r²SCAN than its usual form) and α-Ga.", "Our list of phases has no other structure of this formula, so none was compared.", "r²SCAN can give a metal moments that are too large, or that the real one lacks, and can choose the wrong order."], "caution": "Some of these results are doubtful; see the notes after them.", "structure": {"cell": {"a": 6.356, "b": 6.189, "c": 9.591, "beta": 99.2}, "sites": [["Mn", "4e", 0.2489, 0.1384, 0.8451], ["Ga", "2a", 0, 0, 0], ["Ga", "4e", 0.1149, 0.9593, 0.2918], ["Ga", "4e", 0.201, 0.1117, 0.5583], ["Ga", "4e", 0.3875, 0.701, 0.486], ["Ga", "4e", 0.508, 0.1072, 0.2655]], "relaxed_in": "r²SCAN", "before_relaxation": {"source": "a guess, made by putting other elements into a known structure and scaling its cell", "space_group": "P2_1/c", "cell": {"a": 6.255, "b": 6.457, "c": 8.885, "beta": 95.19}, "sites": [["Mn", "4e", 0.2636, 0.1179, 0.8346], ["Ga", "2a", 0, 0, 0], ["Ga", "4e", 0.0791, 0.699, 0.2271], ["Ga", "4e", 0.2197, 0.1178, 0.5461], ["Ga", "4e", 0.3905, 0.6869, 0.4961], ["Ga", "4e", 0.4162, 0.0468, 0.2683]]}}, "values": {"formation_energy_eV_per_atom": -0.024, "energy_above_hull_meV_per_atom": 103, "cohesive_energy_eV_per_atom": 2.93, "band_gap_eV": 0.0, "states_at_fermi_level_per_eV_per_atom": 0.32, "unenhanced_sommerfeld_coefficient_mJ_per_K2_per_mol_of_atoms": 0.74, "density_g_per_cm3": 6.58, "volume_Å3_per_atom": 16.93, "magnetic_order": "antiferromagnetic", "kind_of_order_is_decided_in_this_method": true, "net_moment_μB_per_formula_unit": 0.0, "dimensions_of_bonding": 3, "is_polar": false, "nearest_neighbours_Å": {"Mn–Ga": 2.49}, "neighbours": {"Mn": "9 Ga at 2.49 to 2.72 Å", "Ga1": "2 Mn at 2.49 Å and 6 Ga (2 at 2.74, 2 at 2.78 and 2 at 2.79 Å)", "Ga2": "2 Mn at 2.54 and 2.65 Å and 5 Ga at 2.69 to 2.83 Å", "Ga3": "2 Mn at 2.62 and 2.72 Å and 8 Ga at 2.67 to 3.09 Å", "Ga4": "2 Mn at 2.58 and 2.63 Å and 8 Ga at 2.65 to 3.28 Å", "Ga5": "2 Mn at 2.49 and 2.52 Å and 10 Ga (4 at 2.65 to 2.71 and 6 at 3.09 to 3.45 Å)"}, "lowest_mixture_of_other_formulas": [{"formula": "MnGa4", "space_group": "Im-3m", "share_of_atoms": 0.909, "formation_energy_eV_per_atom": -0.14, "structure_is_from": "the Materials Project"}, {"formula": "Ga", "share_of_atoms": 0.091}], "energy_above_that_mixture_meV_per_atom": 103}, "notes_on_the_results": {"notes": ["DFT reaches this structure both by itself and after a learned potential has taken the relaxation's first steps. No distortion of lower symmetry was looked for, except any that an order of spins or orbitals brings, so the crystal may be unstable against one.", "The crystal's relaxation moved far from the starting structure."]}, "run_times": {"relaxation_and_ground_state": ["The learned potential PET-OMat, first guess at the structure, which DFT may not use (22 atoms): 13 s on 4 vCPUs (AMD EPYC).", "r²SCAN single point, 2 runs (22 atoms, spin-polarised): 30 s (30 k-points) and 38 s (24 k-points) on 4 vCPUs (AMD EPYC).", "r²SCAN single point, 38 runs: from 13 s (22 atoms, 120 k-points, light settings) to 70 s (44 atoms, 120 k-points, spin-polarised) on 16 vCPUs, summing to 22 min.", "r²SCAN relaxation, 7 runs (spin-polarised): from 20 s (22 atoms, 48 k-points, 2 steps) to 3.1 min (44 atoms, 60 k-points, 13 steps) on 16 vCPUs (AMD EPYC), summing to 9.7 min.", "r²SCAN single point with band energies (44 atoms, 120 k-points, bands at 117 k-points, spin-polarised): 4.0 min on 16 vCPUs (AMD EPYC).", "Together these used 9.6 vCPU-hours."]}}